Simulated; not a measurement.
{"formula": "BaGa2ZrCl8", "space_group": "P2/m", "property": "effective masses", "method": {"name": "r²SCAN+rVV10 without spin–orbit coupling or phonons, as the bare bands' conductivity masses, averaged over each edge's carriers at 300 K", "program": "The DFT code and BoltzTraP2 26.3.1"}, "notes": ["A carrier's mass is the harmonic mean over directions.", "The distance to the next band is the least at one k-point, among the states within 0.1 eV of the edge.", "Coordinates of k are in the reciprocal axes of the conventional cell.", "The remaining notes are on the crystal's structure and ground state.", "The gap of a halide in r²SCAN+rVV10 is typically 25 to 35% too narrow, by our tests."], "caution": "Some of these results are doubtful; see the notes after them.", "values": {"electron_mass_mₑ": 3.9, "electron_masses_by_direction_mₑ": {"along b": 2.4, "along a": 3.4, "normal to the ab plane": 15}, "electron_mass_within_layers_mₑ": 3.4, "electron_density_of_states_mass_mₑ": 4.0, "effective_density_of_conduction_states_at_300_K_per_cm3": 2e+20, "conduction_bottom_at": "zone-boundary point k = (0, 0, 0.5)", "distance_to_the_next_conduction_band_eV": 0.08, "hole_mass_mₑ": 1.2, "hole_masses_by_direction_mₑ": {"at 17° from the normal to the bc plane": 0.85, "along b": 1.0, "at 17° from c": 3.3}, "hole_mass_within_layers_mₑ": 0.94, "hole_density_of_states_mass_mₑ": 1.4, "effective_density_of_valence_states_at_300_K_per_cm3": 4.3e+19, "valence_top_at": "zone-boundary point k = (0.5, 0.5, 0)", "distance_to_the_next_valence_band_eV": 0.49}, "structure": {"cell": {"a": 7.25, "b": 8.789, "c": 5.829, "beta": 110.02}, "sites": [["Ba", "1a", 0, 0, 0], ["Ga", "2l", 0.5, 0.2439, 0.5], ["Zr", "1b", 0, 0.5, 0], ["Cl", "2m", 0.263, 0, 0.538], ["Cl", "2n", 0.1998, 0.5, 0.4303], ["Cl", "4o", 0.2241, 0.2951, 0.9508]], "relaxed_in": "r²SCAN+rVV10", "starting_structure": "a calculated one from the Alexandria database"}, "ground_state": {"method": "r²SCAN+rVV10", "program": "dft", "energy_above_hull_meV_per_atom": 119, "magnetic_order": "none"}, "notes_on_the_results": {"notes": ["The remaining notes are on the crystal's structure and ground state.", "The crystal's relaxation moved far from the starting structure."], "on_the_method": {"known_error": "We have no test on bands as narrow as its electrons', whose masses depend strongly on the functional, and whose real carriers often hop as small polarons, while in our tests the holes' masses of nine semiconductors were 13% off HSE06's."}}, "run_times": {"this_property": ["r²SCAN+rVV10 single point with band energies, 5 runs (12 atoms, 36 k-points): from 7 s (bands at 258 k-points) to 54 s (bands at 320 k-points) on 16 vCPUs, summing to 1.7 min.", "BoltzTraP2, band interpolation and Boltzmann transport (12 atoms, 5 bands, 557 irreducible k-points): 4 s on 4 vCPUs (AMD EPYC).", "Together these used 27 vCPU-minutes."]}}